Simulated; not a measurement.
{"formula": "Sr2Pd3Sn5", "space_group": "Ibam", "property": "Bader charges", "method": {"name": "r²SCAN, with Bader's analysis of the density", "program": "our DFT code", "known_error": "In our tests on over 100 crystals, our DFT code's and VASP's mean charges of an element differed by 0.01 e in the median, and by about 0.3 e at most, in perchlorates, where our DFT code's match a calculation with all the electrons."}, "notes": ["Sites are numbered by element in the order of the structure's list, and are given only where an element's atoms differ by 0.05 e or more.", "A Bader charge is not an oxidation state: in a salt it's usually smaller, and in an alloy it also counts how the atoms share the space.", "Our own script averages the atoms' charges, and gives any maximum of the density on a bond between two like atoms of a non-metal or metalloid to those atoms.", "Electrons between the atoms, as in an electride, count as an atom's unless the density has a maximum there.", "The values leave out spin–orbit coupling."], "values": {"mean_charges_e": {"Sr": 1.39, "Pd": -0.89, "Sn": -0.03}, "charges_of_unlike_sites_e": {"Pd1": -0.68, "Pd2": -0.99, "Sn1": 0.17, "Sn2": -0.05, "Sn3": -0.09}, "mean_basin_volumes_Å3": {"Sr": 19.8, "Pd": 24.0, "Sn": 26.1}}, "structure": {"cell": {"a": 11.272, "b": 13.003, "c": 6.601}, "sites": [["Sr", "8j", 0.2355, 0.3615, 0], ["Pd", "4a", 0, 0, 0.25], ["Pd", "8j", 0.1133, 0.6343, 0], ["Sn", "4b", 0.5, 0, 0.25], ["Sn", "8g", 0, 0.2335, 0.25], ["Sn", "8j", 0.1563, 0.0961, 0]], "relaxed_in": "r²SCAN", "starting_structure": "a calculated one from the Open Quantum Materials Database"}, "ground_state": {"method": "r²SCAN", "program": "our DFT code", "energy_above_hull_meV_per_atom": 0, "magnetic_order": "none"}, "run_times": {"this_property": ["Our DFT code, r²SCAN single point with Bader charges (20 atoms, 256 k-points): 51 s on 16 vCPUs (Intel Xeon)."]}}